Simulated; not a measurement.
{"formula": "AgAuF4", "space_group": "I4/mcm", "property": "point defect", "of": {"defect": "Ag vacancy"}, "method": {"name": "r²SCAN supercell at one k-point, searched from several starting structures in PBEsol, corrected for its size, and set against HSE06's band edges", "program": "VASP 6.6.1, with our DFT code for the band edges and the permittivity, and pydefect 0.10.1 for the correction", "known_error": "This sort of defect wasn't checked systematically, but donors' levels deeper than 0.1 eV were 0.4 eV from measured ones on average, and anion vacancies' 0.6 eV, and localised holes were up to 0.8 eV too deep; formation energies were 0.5 eV off for Schottky and Frenkel pairs, nearly all in halides, and a like calculation of neutral oxygen vacancies was 0.8 eV off."}, "notes": ["Charges from +1 to −1 were calculated, in a supercell of 60 atoms whose images lie 10.5 Å apart. There, at one mean-value k-point, away from Γ, VASP relaxed six defect structures with PBEsol, and then, with r²SCAN, the best at each charge that the defect held. A relaxation stops, often at its first step in the second functional, once it is predicted to gain under 4 meV more in the first or 8 meV in the second, and that gain is counted. One that runs out of steps may have up to 50 meV left. The size correction (after Kumagai and Oba) uses a static permittivity of 5.6 to 6.9 by axis.", "The remaining notes are on the crystal's structure and ground state.", "r²SCAN puts Cu's and Ag's filled d levels too high, so such a compound's gap is typically 1 to 2 eV too narrow, and can close."], "caution": "Some of these results are doubtful; see the notes after them.", "structure": {"cell": {"a": 5.731, "c": 10.746}, "sites": [["Ag", "4a", 0, 0, 0.25], ["Au", "4d", 0, 0.5, 0], ["F", "16l", 0.1709, 0.6709, 0.1277]], "relaxed_in": "r²SCAN", "starting_structure": "a measured one from the Crystallography Open Database"}, "values": {"host_band_gap_eV": 2.67, "stable_charges": [0, -1], "further_charges_may_be_stable": true, "transition_levels": [{"charges": "0/-1", "above_valence_band_eV": 0.68, "below_conduction_band_eV": 1.98, "kind": "hole localised at the defect"}], "formation_energy_with_fermi_level_at_valence_band_top_eV": {"0": 0.37, "-1": 1.05}, "formation_energy_with_fermi_level_in_mid_gap_eV": -0.28, "growth_for_these_energies": {"favours_the_defect": "most", "chemical_potentials_from_elements_at_0_K_eV": {"Ag": -1.82}, "in_equilibrium_with": ["solid AgAu₂F₈ from the Materials Project"]}, "opposite_growth": {"chemical_potentials_from_elements_at_0_K_eV": {"Ag": -0.51}, "in_equilibrium_with": ["elemental Au", "solid AgF from our own calculations"], "adds_to_formation_energy_eV": 1.31}, "unpaired_electrons": {"0": 1, "-1": 0}, "capture_of_a_carrier": {"charge_before": 0, "captures": "electron", "zero_phonon_line_eV": 1.98, "relaxation_energy_eV": 0.33, "mean_phonon_energy_meV": 38, "huang_rhys_factor": 8.6, "classical_barrier_to_nonradiative_capture_eV": 2.11, "emission_peak_if_radiative_eV": 1.66, "emission_width_at_300_K_eV": 0.33}}, "ground_state": {"method": "r²SCAN", "program": "our DFT code", "energy_above_hull_meV_per_atom": 0, "magnetic_order": "none"}, "notes_on_the_results": {"notes": ["Aligned by the mean electrostatic potential, HSE06's valence-band top lies 0.91 eV below r²SCAN's, and its conduction-band bottom 0.59 eV above r²SCAN's, whose gap is 1.17 eV with the supercell's settings. These values leave out spin–orbit coupling, which narrows the ground state's gap by 0.03 eV. Unless it is said below, a deep level stays put while those edges move, so its depth changes by that edge's shift.", "At the level (0/−1) the hole is localised on a single Ag (one with 8 F neighbours). Its energy is taken from the orbital that it empties, in the distorted cell with that orbital filled, since r²SCAN would spread it out, and moves with the valence-band top from r²SCAN to HSE06. It isn't known whether the defect can turn positive, since no starting structure put a second hole into the first one's distortion.", "At a charge of −1, its 8 nearest F (at first 2.50 Å away) move about 0.2 Å outwards. At a charge of 0 the defect has the localised hole. 67% of its orbital is on one Ag. The Ag's 8 bonds to F, of 2.35 to 2.58 Å, change by between −0.22 and +0.18 Å.", "At a charge of 0 the defect can capture an electron from the conduction-band bottom, which frees 1.98 eV. The atoms then move, by 3.7 amu^½ Å in mass-weighted distance, and give 0.33 eV to phonons, so the emission peaks at 1.66 eV. Of that relaxation, 0.12 eV is the correction for the cell's size, mostly for the ions' polarisation beyond it. The motion and its forces are only those within the cell. By the forces that set off that motion, the phonons' mean energy is 38 meV, and so the Huang–Rhys factor is 8.6. That makes the band 0.26 eV wide at half its height in the cold, and 0.33 eV at 300 K. The two states' parabolas cross 2.1 eV up, which is the classical barrier to capture without light. Any error in HSE06's gap passes into these energies. Stiff modes rule the phonons' mean energy, so the Huang–Rhys factor is a lower bound. The electron is taken from its band's edge, though by this method it first traps itself in this crystal, by perhaps 0.30 eV, which would lower the zero-phonon line by as much. In our tests in GaN, this method's emission peaks were 0.15 to 0.9 eV too low.", "F₂ is taken as no richer than at 1000 K and 1 bar, and all else is at 0 K. With the Fermi level less than 1.61 eV below the conduction-band bottom its energy is below zero, so it would form until it had pushed the Fermi level back.", "HSE06 often makes so wide a gap too narrow, by a few tenths of an eV or, in the widest, by over 2 eV, so levels may lie further from one edge or both than is given, and one just inside the true gap may be missed. The edges' error also passes into the formation energies of charged states, and of those with a shallow or localised carrier."]}, "run_times": {"this_property": ["Our DFT code, r²SCAN single point, 2 runs (12 atoms): 8 s (75 k-points) and 9 s (245 k-points) on 4 vCPUs (AMD EPYC).", "Our DFT code, HSE06 single point with band energies (12 atoms, 5×5×5 k-mesh, bands at 1 k-point): 54 s on 16 vCPUs (AMD EPYC).", "Our DFT code, r²SCAN single point with band energies (12 atoms, 5×5×5 k-mesh, bands at 4 k-points): 8 s on 4 vCPUs (AMD EPYC).", "Our DFT code, r²SCAN DFPT Γ-point phonons, permittivity and Born charges with their ground state (12 atoms, 147 k-points, further k-points of its own for the field's response): 42 s on 16 vCPUs (AMD EPYC).", "pydefect, finite-size charge corrections, 8 runs: 3 to 4 s each on 4 vCPUs (AMD EPYC), summing to 25 s.", "Its runs, timed or not, include those on the perfect crystal, and any on an element, but not those behind its hull of competing phases."]}}